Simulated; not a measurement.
{"formula": "InSnSbS", "space_group": "R3m", "property": "band gap", "method": {"name": "HSE06, without phonons or spin–orbit coupling, but for the values that name the coupling", "program": "dft", "known_error": "In our tests on 27 semiconductors to which it gave under 1 eV, HSE06 missed the measured gap by 0.2 eV on average."}, "notes": ["HSE06's band edges were sought on its k-mesh, at points where the ground state's bands lie at or near their edges, and where its own levels pointed to a narrower gap. So a place that symmetry doesn't fix is usually taken from those bands, and is only rough.", "The change that spin–orbit coupling makes to the gap is from HSE06 made self-consistent with it.", "Coordinates of k are in the reciprocal axes of the conventional cell."], "caution": "The crystal's structure or ground state is in some doubt; see the notes after the results.", "structure": {"cell": {"a": 4.775, "c": 18.32}, "sites": [["In", "3a", 0, 0, 0], ["Sn", "3a", 0, 0, 0.4673], ["Sb", "3a", 0, 0, 0.6257], ["S", "3a", 0, 0, 0.1397]], "relaxed_in": "r²SCAN+rVV10", "starting_structure": "a calculated one from the Alexandria database"}, "values": {"band_gap_eV": 0.29, "gap_type": "indirect", "valence_top_at": "near k = (0.32, 0.32, 0)", "conduction_bottom_at": "Γ", "least_direct_gap_eV": 0.96, "least_direct_gap_at": "Γ", "band_gap_with_spin_orbit_eV": 0.28, "least_direct_gap_with_spin_orbit_eV": 0.73}, "ground_state": {"method": "r²SCAN+rVV10", "program": "dft", "energy_above_hull_meV_per_atom": 116, "band_gap_eV": 0.0, "band_gap_with_spin_orbit_eV": 0.0, "magnetic_order": "none"}, "notes_on_the_results": {"notes": ["The remaining notes are on the crystal's structure and ground state.", "The ground state's bands, in r²SCAN+rVV10, touch or overlap only slightly, and that functional can close a real gap."]}, "run_times": {"this_property": ["HSE06 single point with band energies, 2 runs (4 atoms, 196 k-points): 14 s (bands at 1 k-point) and 18 s (bands at 3 k-points) on 16 vCPUs (Intel Xeon).", "HSE06+SOC single point with band energies, 2 runs (4 atoms, 196 k-points): 2.9 min (bands at 1 k-point) and 5.4 min (bands at 3 k-points) on 16 vCPUs (Intel Xeon).", "Together these used 2.4 vCPU-hours."]}}